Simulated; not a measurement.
{"formula": "Cu2MnGeSe4", "space_group": "Pmn2_1", "property": "piezoelectric response", "method": {"name": "r²SCAN, from the Berry phases and stresses of strained cells, the Born charges and the vibrations at Γ, at 0 K, with those charges from Berry phases, and with the electronic permittivity in PBEsol+U (U = 3.9 eV on Mn), in its magnetic order and averaged over that order's domains", "program": "dft", "known_error": "In our tests of r²SCAN on three crystals like wurtzite, d₃₃ was 2 to 20% from the measured one, and a soft crystal's coefficients, or those whose electrons' and atoms' parts largely cancel, can be much further off; none of those tests was on a magnet."}, "notes": ["The coefficients are the independent ones of one structural domain, in Voigt's notation, with x along a and y in the plane of a and b. e is for a held strain, and d for a free crystal. Both change sign in the inverted crystal.", "The remaining notes are on the crystal's structure and ground state.", "r²SCAN can choose the wrong magnetic order, or give one to a crystal that really has none."], "caution": "Some of these results are doubtful; see the notes after them.", "values": {"largest_longitudinal_e_C_per_m2": null, "largest_longitudinal_d_pC_per_N": null, "largest_shear_d_pC_per_N": null, "size_of_hydrostatic_d_pC_per_N": null, "largest_longitudinal_g_mV_m_per_N": null, "largest_thickness_coupling_k2_percent": null, "largest_shear_thickness_coupling_k2_percent": null, "largest_clamped_film_e31f_C_per_m2": null, "largest_harvesting_figure_GPa": null, "e_C_per_m2": null, "d_pC_per_N": null}, "structure": {"cell": {"a": 7.981, "b": 6.835, "c": 6.551}, "sites": [["Cu", "4b", 0.2489, 0.173, 0], ["Mn", "2a", 0, 0.3419, 0.4932], ["Ge", "2a", 0, 0.671, 0.9933], ["Se", "2a", 0, 0.3377, 0.881], ["Se", "2a", 0, 0.6884, 0.3602], ["Se", "4b", 0.241, 0.8423, 0.8661]], "relaxed_in": "r²SCAN", "starting_structure": "a calculated one from the Open Quantum Materials Database"}, "ground_state": {"method": "r²SCAN", "program": "dft", "energy_above_hull_meV_per_atom": 12, "magnetic_order": "antiferromagnetic"}, "notes_on_the_results": {"notes": ["Those differ slightly, which adds to the error of any difference between the runs, and can by itself fail a check.", "Perturbation theory here doesn't take r²SCAN with spin, so the electronic permittivity, on which k² and g rest in part, is PBEsol+U's. HSE06 gave no electronic permittivity. One of its runs stopped before its end. So PBEsol stood in for HSE06, with a U of 3.9 eV on Mn. In our tests PBEsol+U's value was 8 to 34% above HSE06's in seven magnets, and 81% in one with a narrow gap, so it doesn't compare well with another crystal's in HSE06.", "The numbers that follow are only as calculated, and are too unsure to count as results. In PBEsol+U the least direct gap is only 0.21 eV, under our limit of 0.3 eV, below which the response to a field may not be converged.", "Piezoelectric stress coefficients, with x along a and y in the plane of a and b: e₁₅ = 0.01, e₂₄ = 0.00, e₃₁ = −0.08, e₃₂ = −0.07 and e₃₃ = 0.09 C/m². Strain coefficients, for a free crystal, as calculated but too unsure to count: d₁₅ = 0.5, d₂₄ = −0.2, d₃₁ = −1.0, d₃₂ = −0.8 and d₃₃ = 1.4 pC/N.", "Elastic constants, with the atoms free and no field: C₁₁ = 99.4, C₁₂ = 49.2, C₁₃ = 41.2, C₂₂ = 95.0, C₂₃ = 41.5, C₃₃ = 118, C₄₄ = 20.7, C₅₅ = 20.3 and C₆₆ = 22.0 GPa.", "The longitudinal e is largest in size along c, at +0.09 C/m². Of that, −0.62 comes from the electrons with the atoms held, and +0.71 from the atoms' shifts.", "A plate's most nearly longitudinal thickness vibration has a coupling k² of up to 0.1%, with the plate's normal along c. Along it, the static permittivity with the cell held is 14.4, and the stiffness against stretching is 118 GPa. A shear thickness vibration's k² is up to 0.1%, with the normal along (x, y, z) = (0.62, 0.00, 0.78). Its motion is along (x, y, z) = (0.85, 0.00, −0.53), with an e of 0.06 C/m² in size and a stiffness at zero field of 32.2 GPa. The static permittivity along that normal is 14.0.", "In a film that its substrate holds in the plane, the transverse coefficient e₃₁,f, which is the charge on its faces for a stretch in the plane, is up to 0.11 C/m² in size, with the film's normal along c. With that normal, e₃₁,f is −0.11 C/m² for a stretch along (x, y, z) = (1.00, 0.00, 0.00), against −0.10 for one across that. Of the −0.11, +0.43 comes from the electrons with the atoms held, and −0.54 from the atoms' shifts, to which the vibration at 254 cm⁻¹ (56% Ge and 44% Se, by kinetic energy) gives −0.31. The harvesting figure e₃₁,f²/ε is up to 0.10 GPa, with the normal along c, where the film's relative permittivity is 14.4.", "In size, the largest longitudinal d is 1.4 pC/N, along c. The largest voltage coefficient g of a plate with electrodes on its faces, which is d over the free crystal's permittivity, both along its normal, is 10.8 mV m/N, along c. The largest shear coefficient of any cut is 1.7 pC/N in size, with the field along (x, y, z) = (0.00, 0.56, 0.83), and the shear in a plane that contains the field. The hydrostatic coefficient, which is the polarisation that an equal pressure on all sides gives, is 0.4 pC/N in size. For a field along the polar axis, in whichever sense gives the larger result, the least of the three principal strain coefficients is −1.0 pC/N.", "No total e here reaches 0.1 C/m², and two programs' values can differ by 0.02 C/m², so e and the figures that follow from it are rough.", "A comparison in PBEsol, with a U of 3.9 eV on Mn, on the crystal relaxed again, gave no result. In PBEsol+U the least direct gap is only 0.21 eV, under our limit of 0.3 eV, below which the response to a field may not be converged. That relaxation, and any run in PBEsol with phonons or Berry phases, count in this record's times, but not in its values.", "The remaining notes are on the crystal's structure and ground state.", "Without a U, the gap in r²SCAN of a compound with moments on an open d shell can be several times too narrow."]}, "run_times": {"this_property": ["r²SCAN finite-difference Γ-point phonons with their ground state (32 atoms, 54 k-points, spin-polarised): 4.9 h on 16 vCPUs (AMD EPYC).", "r²SCAN single point with Berry-phase polarisation, 49 runs (32 atoms, 96 k-points, spin-polarised): 15 to 55 min each on 16 vCPUs, summing to 24 h.", "HSE06 single point (32 atoms, 16 k-points, spin-polarised): 4.2 min on 16 vCPUs (AMD EPYC).", "HSE06 DFPT permittivity and Born charges with their ground state, unfinished (32 atoms, 16 k-points, spin-polarised): 20 h on 32 vCPUs (AMD EPYC).", "PBEsol+U single point, 2 runs (32 atoms, 16 k-points, spin-polarised): 59 to 60 s each on 4 vCPUs (AMD EPYC).", "PBEsol+U single point, 3 runs (32 atoms, spin-polarised): from 44 s to 3.0 min (both of those: 54 k-points) on 16 vCPUs, summing to 5.4 min.", "PBEsol+U search for the lowest filling of the orbitals (32 atoms, 9 k-points, spin-polarised, light settings): 68 s on 4 vCPUs (AMD EPYC).", "PBEsol+U single point with band energies, 8 runs (32 atoms, 54 k-points, spin-polarised): from 44 s (bands at 1 k-point) to 3.2 min (bands at 88 k-points) on 16 vCPUs (AMD EPYC), summing to 11 min.", "PBEsol+U DFPT permittivity and Born charges with their ground state (32 atoms, 54 k-points, spin-polarised): 2.8 h on 32 vCPUs (Intel Xeon).", "PBEsol+U DFPT permittivity and Born charges with their ground state (32 atoms, 240 k-points, further k-points of its own for the field's response, spin-polarised): 20 min on 32 vCPUs (AMD EPYC).", "r²SCAN single point with Berry-phase polarisation, 9 runs (32 atoms, 175 k-points, spin-polarised): 2.5 to 5.5 min each on 16 vCPUs (AMD EPYC), summing to 33 min.", "PBEsol+U relaxation (32 atoms, 32 k-points, spin-polarised, 5 steps): 63 s on 16 vCPUs (AMD EPYC).", "Together these used 1210 vCPU-hours."]}}